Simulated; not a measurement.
{"formula": "Mo2Cr4Ge3C3", "space_group": "C2/c", "property": "relaxed structure and formation energy", "method": {"name": "r²SCAN", "program": "dft", "known_error": "On magnetic metals in our tests, it missed measured formation enthalpies by 0.08 eV per atom and volumes by 2% on average. Its competing phases and elements may have used any of our builds. Put on one zero, their energies agreed within 0.13 meV per atom in nine of ten, but about one magnetic run in fifty ended in another state."}, "notes": ["A learned potential took the relaxation's first steps, and DFT finished it. No distortion of lower symmetry was looked for, except any that an order of spins or orbitals brings, so the crystal may be unstable against one.", "The hull is built from a list of measured and predicted phases of these elements, in the same method. Most of those were relaxed by a learned potential and then loosely by DFT, which in a few left the potential's cell as it was.", "In our tests the cohesive energies of 22 transition metals missed by 0.4 eV per atom on average, and a compound carries its elements' errors in proportion.", "The states at the Fermi level are averaged over about 0.1 eV.", "A label such as Cr1 counts that element's sites, in the structure's order.", "Our list of phases has no other structure of this formula, so none was compared.", "r²SCAN puts the magnetic metals Cr, Fe and Co too low in energy beside many of their compounds, so one that has been made can seem unstable, most of all where that element is among its competing phases. In our tests, the formation energies of CoSb, Co₂P, Zr₂Co, HfCo₂, FeGe, FeSi and Cr₃Si lay about 0.1 to 0.2 eV per atom above measured ones, but those of Pt's alloys with Cr or Fe (CrPt₃, FePt, FePt₃ and Fe₃Pt) lay about as far below.", "r²SCAN can give a metal moments that are too large, or that the real one lacks, and can choose the wrong order."], "caution": "Some of these results are doubtful; see the notes after them.", "structure": {"cell": {"a": 9.067, "b": 5.266, "c": 12.822, "beta": 103.38}, "sites": [["Mo", "8f", 0.0597, 0.0856, 0.9163], ["Cr", "8f", 0.1134, 0.4194, 0.0927], ["Cr", "8f", 0.2188, 0.4141, 0.4069], ["Ge", "4e", 0, 0.5847, 0.25], ["Ge", "8f", 0.1649, 0.0829, 0.251], ["C", "4c", 0.25, 0.25, 0], ["C", "8f", 0.0862, 0.2575, 0.5001]], "relaxed_in": "r²SCAN", "before_relaxation": {"source": "a calculated one from the Open Quantum Materials Database", "space_group": "C2/c", "cell": {"a": 9.046, "b": 5.209, "c": 12.475, "beta": 103.73}, "sites": [["Mo", "8f", 0.0499, 0.0816, 0.9036], ["Cr", "8f", 0.1104, 0.4124, 0.0824], ["Cr", "8f", 0.2253, 0.4185, 0.4176], ["Ge", "4e", 0, 0.5462, 0.25], ["Ge", "8f", 0.1856, 0.1003, 0.2503], ["C", "4c", 0.25, 0.25, 0], ["C", "8f", 0.0861, 0.2588, 0.5]]}}, "values": {"formation_energy_eV_per_atom": -0.044, "energy_above_hull_meV_per_atom": 41, "cohesive_energy_eV_per_atom": 5.02, "band_gap_eV": 0.0, "states_at_fermi_level_per_eV_per_atom": 0.56, "unenhanced_sommerfeld_coefficient_mJ_per_K2_per_mol_of_atoms": 1.32, "density_g_per_cm3": 7.29, "volume_Å3_per_atom": 12.41, "magnetic_order": "antiferromagnetic", "kind_of_order_is_decided_in_this_method": true, "net_moment_μB_per_formula_unit": 0.0, "dimensions_of_bonding": 3, "is_polar": false, "nearest_neighbours_Å": {"Mo–C": 2.0, "Cr–C": 2.05, "Cr–Ge": 2.61}, "neighbours": {"Mo": "3 C (1 at 2.00 and 2 at 2.09 Å), 3 Ge (1 at 2.67, 1 at 2.71 and 1 at 2.74 Å), 1 Mo at 2.77 Å and 8 Cr at 2.81 to 3.08 Å", "Cr1 and Cr2": "3 C at 2.05 to 2.12 Å, 3 Ge at 2.61 to 2.65 Å, 4 Mo at 2.81 to 3.08 Å and 5 Cr at 2.89 to 3.06 Å", "Ge1 and Ge2": "4 Cr at 2.61 to 2.65 Å, 2 Mo at 2.67 to 2.74 Å and 6 Ge at 2.98 to 3.05 Å [anticuboctahedron]", "C1": "2 Mo at 2.00 Å and 4 Cr (2 at 2.10 and 2 at 2.12 Å) [CMo₂Cr₄ octahedron, angles 86 to 94°]", "C2": "4 Cr (1 at 2.05, 1 at 2.06 and 2 at 2.10 Å) and 2 Mo at 2.09 Å [CCr₄Mo₂ octahedron, angles 83 to 94°]"}, "lowest_mixture_of_other_formulas": [{"formula": "Cr2GeC", "space_group": "P6_3/mmc", "share_of_atoms": 0.333, "formation_energy_eV_per_atom": -0.043, "structure_is_from": "the Materials Project"}, {"formula": "Cr3GeC", "space_group": "Cmcm", "share_of_atoms": 0.278, "formation_energy_eV_per_atom": -0.04, "structure_is_from": "the Materials Project"}, {"formula": "MoC", "space_group": "P-6m2", "share_of_atoms": 0.222, "formation_energy_eV_per_atom": -0.159, "structure_is_from": "the Materials Project"}, {"formula": "MoGe2", "space_group": "Pnma", "share_of_atoms": 0.167, "formation_energy_eV_per_atom": -0.144, "structure_is_from": "the Materials Project"}], "energy_above_that_mixture_meV_per_atom": 41}, "notes_on_the_results": {"notes": ["Through its 3 C, Mo shares edges with 1 Mo and 2 Cr, and corners with 1 Mo (Mo–C–Mo 180°) and 8 Cr. Through its 3 C, each Cr shares edges with 1 Mo and 2 Cr, and corners with 4 Mo and 5 Cr (Cr–C–Cr 93 to 180°). That count leaves out Ge.", "The formation energy is relative to bcc Mo, antiferromagnetic bcc Cr, diamond Ge and graphite.", "Against the structure on which the magnetic orders were first compared, the lowest one's relaxation strains the crystal by up to 2.4% and shifts atoms by up to 0.13 Å."]}, "run_times": {"relaxation_and_ground_state": ["The learned potential PET-OMat, first guess at the structure, which DFT may not use (24 atoms): 9 s on 4 vCPUs (AMD EPYC).", "r²SCAN single point (24 atoms, 36 k-points, spin-polarised): 60 s on 4 vCPUs (Intel Xeon).", "r²SCAN single point, 63 runs: from 11 s (24 atoms, 120 k-points, light settings) to 3.1 min (48 atoms, 144 k-points, spin-polarised) on 16 vCPUs, summing to 53 min.", "r²SCAN relaxation, 7 runs: from 38 s (24 atoms, 144 k-points, spin-polarised, 8 steps) to 3.2 min (24 atoms, 144 k-points, spin-polarised, 9 steps) on 16 vCPUs, summing to 11 min.", "r²SCAN single point with band energies (24 atoms, 288 k-points, bands at 418 k-points, spin-polarised): 4.6 min on 16 vCPUs (Intel Xeon).", "Together these used 18 vCPU-hours."]}}